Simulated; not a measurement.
{"formula": "La3FeSiS7", "space_group": "P6_3", "property": "surface energy and band edges", "of": {"face": "(1 1 -2 0)", "termination": "half a plane of Fe2Si2S2, with 2 S at 0.34 Å beneath it as cut"}, "method": {"name": "r²SCAN on a slab, with HSE06 for the band edges that are marked so", "program": "dft", "known_error": "Magnets with a gap are untested, and on ten faces of other crystals ionisation energies were on average 0.8 eV too low in r²SCAN and 0.4 eV off in HSE06, and up to 1.7 and 1.1 too low."}, "notes": ["Those differ slightly, which adds to the error of any difference between the runs, and can by itself fail a check.", "The slab was started in the crystal's magnetic order, and no other was tried at the face.", "The moments are sizes, for each element's outermost atoms, however deep those lie. Each is within a sphere whose radius is about 0.4 of its atom's shortest bond, so a change in that bond at the face changes the value by that alone.", "The cut leaves half of one plane on each side, and a face that ends in a whole plane can have very different values.", "The slab's atoms weren't shaken in DFT, so any distortion that orders the orbitals at the face may have been missed. In our tests with a U on six faces whose ions have a choice of orbitals, shaking lowered two surface energies, by 12 and 23%.", "The slab is bare and stoichiometric. A learned potential (PET-OMat) chose its cut and starting positions, from which r²SCAN relaxed it, with its middle held. A reconstruction may have been missed.", "The remaining notes are on the crystal's structure and ground state.", "r²SCAN can choose the wrong magnetic order, or give one to a crystal that really has none."], "caution": "Some of these results are doubtful; see the notes after them.", "values": {"surface_energy_J_per_m2": 0.85, "ionisation_energy_eV": 4.17, "electron_affinity_eV": 3.77, "ionisation_energy_hse06_eV": 4.57, "electron_affinity_hse06_eV": 3.59, "gap_at_face_eV": 0.4, "tensile_surface_stress_averaged_over_directions_N_per_m": 0.3, "outer_atoms_move_out_from_slab_middle_A": {"Fe": -0.6, "Si": -0.96, "S": -0.09}, "moment_within_spheres_of_topmost_atoms_μB": {"Fe": 2.77}, "their_moment_within_spheres_in_the_crystal_μB": {"Fe": 2.86}}, "structure": {"cell": {"a": 10.297, "c": 5.836}, "sites": [["La", "6c", 0.1264, 0.3563, 0], ["Fe", "2a", 0, 0, 0.2406], ["Si", "2b", "1/3", "2/3", 0.5826], ["S", "2b", "1/3", "2/3", 0.2226], ["S", "6c", 0.0841, 0.2376, 0.4753], ["S", "6c", 0.1144, 0.5883, 0.7199]], "relaxed_in": "r²SCAN", "starting_structure": "a calculated one from the Materials Project", "slab": {"atoms": 72, "thickness_A": 15.4, "surface_cell": {"a": 5.84, "b": 17.84, "gamma": 90.0}}}, "ground_state": {"method": "r²SCAN", "program": "dft", "energy_above_hull_meV_per_atom": 44, "magnetic_order": "antiferromagnetic"}, "notes_on_the_results": {"notes": ["Relaxing moves Si atoms by up to 1.2 Å, so the values are of a face that has rearranged, and may no longer end as it was cut.", "The cut breaks 11.5 La–S (2.84 to 3.10 Å), 5.8 Fe–S (2.55 to 2.65 Å) and 1.9 Si–S (2.13 Å) bonds per nm², besides 1.9 Fe–Fe (2.92 Å) contacts, for the two new faces together.", "Another cut of this face gives 0.86 J/m².", "The remaining notes are on the crystal's structure and ground state.", "Started from a learned potential's guess instead, DFT relaxes the crystal into another form, with space group P1 and 22.71 Å³ per atom, which is 7 meV per atom lower, and which the energy above the hull doesn't count.", "Without a U, the gap in r²SCAN of a compound with moments on an open d shell can be several times too narrow."]}, "run_times": {"this_property": ["The learned potential PET-OMat, first guess at the structure, which DFT may not use (24 atoms): 11 s on 4 vCPUs (AMD EPYC).", "The learned potential PET-OMat, screening and relaxations of candidate slabs, 5 runs: from 79 s (at most 96 atoms, 1 face) to 7.7 min (at most 96 atoms, 12 faces) on 16 vCPUs, summing to 18 min.", "r²SCAN relaxation in a fixed cell, 9 runs (spin-polarised, cell with vacuum): from 1.9 min (48 atoms, 8 k-points, 8 steps) to 17 min (72 atoms, 16 k-points, 5 steps) on 16 vCPUs, summing to 59 min.", "r²SCAN relaxation in a fixed cell (120 atoms, 16 k-points, spin-polarised, cell with vacuum, 7 steps): 23 min on 32 vCPUs (Intel Xeon).", "r²SCAN single point, 20 runs (spin-polarised): from 30 s (48 atoms, 3 k-points, cell with vacuum) to 28 min (120 atoms, 9 k-points, cell with vacuum) on 16 vCPUs, summing to 95 min.", "r²SCAN single point, 3 runs (spin-polarised, cell with vacuum): from 10 min (72 atoms, 40 k-points) to 54 min (120 atoms, 30 k-points) on 32 vCPUs (Intel Xeon), summing to 92 min.", "r²SCAN single point with band energies, 3 runs (spin-polarised): from 31 s (24 atoms, 45 k-points, bands at 1 k-point) to 11 min (72 atoms, 10 k-points, bands at 22 k-points, cell with vacuum) on 16 vCPUs, summing to 16 min.", "r²SCAN single point with band energies (24 atoms, 16 k-points, bands at 1 k-point, spin-polarised): 42 s on 4 vCPUs (Intel Xeon).", "r²SCAN single point with band energies (72 atoms, 40 k-points, bands at 22 k-points, spin-polarised, cell with vacuum): 15 min on 32 vCPUs (Intel Xeon).", "HSE06 single point with band energies (24 atoms, 16 k-points, bands at 1 k-point, spin-polarised): 2.1 min on 16 vCPUs (AMD EPYC).", "PBEsol+U single point, 2 runs (24 atoms, 12 k-points, spin-polarised): 23 to 24 s each on 4 vCPUs (AMD EPYC).", "PBEsol+U search for the lowest filling of the orbitals (24 atoms, 12 k-points, spin-polarised, light settings): 2.6 min on 4 vCPUs (AMD EPYC).", "HSE06 single point with band energies (24 atoms, 16 k-points, bands at 1 k-point, spin-polarised): 3.9 min on 32 vCPUs (AMD EPYC).", "HSE06 single point, 2 runs (48 atoms, spin-polarised, cell with vacuum): 5.0 min (6 k-points) and 13 min (3 k-points) on 16 vCPUs.", "HSE06 single point, 2 runs (spin-polarised, cell with vacuum): 11 min (48 atoms, 8 k-points) and 23 min (72 atoms, 4 k-points) on 32 vCPUs.", "r²SCAN single point, 3 runs (72 atoms, spin-polarised, cell with vacuum): from 17 min (9 k-points) to 35 min (36 k-points) on 16 vCPUs (Intel Xeon), summing to 86 min.", "r²SCAN single point (72 atoms, 9 k-points, spin-polarised, cell with vacuum): 43 min on 32 vCPUs (Intel Xeon).", "r²SCAN single point, with its SCF unconverged (72 atoms, 9 k-points, spin-polarised, cell with vacuum): 10 min on 16 vCPUs (AMD EPYC).", "r²SCAN relaxation in a fixed cell (72 atoms, 21 k-points, spin-polarised, cell with vacuum, 6 steps): 2.4 h on 16 vCPUs (AMD EPYC).", "Together these used 232 vCPU-hours.", "These runs were for 8 cuts of its faces together."]}}